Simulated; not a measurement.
{"formula": "La3YPt8", "space_group": "R3m", "property": "relaxed structure and formation energy", "method": {"name": "r²SCAN", "program": "our DFT code", "known_error": "On alloys and other crystals with few anions or none in our tests, it missed measured formation enthalpies by 0.05 eV per atom and volumes by 1.5% on average. Its competing phases and elements may have used any of our builds. Put on one zero, their energies agreed within 0.13 meV per atom in nine of ten, but about one magnetic run in fifty ended in another state."}, "notes": ["A learned potential took the relaxation's first steps, and DFT finished it. No distortion of lower symmetry was looked for, except any that an order of spins or orbitals brings, so the crystal may be unstable against one.", "The values with spin–orbit coupling rest on a further run, with no atom moved. All the others leave it out. In our tests on six compounds, our DFT code and VASP differed by 0.01 eV per atom on average in the coupling's effect on the formation energy.", "The hull is built from a list of measured and predicted phases of these elements, in the same method. Most of those were relaxed by a learned potential and then loosely by DFT, which in a few left the potential's cell as it was.", "In our tests the cohesive energies of 22 transition metals missed by 0.4 eV per atom on average, and a compound carries its elements' errors in proportion.", "The states at the Fermi level are averaged over about 0.1 eV.", "A label such as La1 counts that element's sites, in the structure's order.", "The formation energy is relative to double hcp La, hcp Y (ferromagnetic in r²SCAN, unlike the real metal; the moments lower that metal by about 40 meV per Y atom) and fcc Pt.", "Our list of phases has no other structure of this formula, so none was compared."], "values": {"formation_energy_eV_per_atom": -1.156, "energy_above_hull_meV_per_atom": 24, "cohesive_energy_eV_per_atom": 6.27, "band_gap_eV": 0.0, "states_at_fermi_level_per_eV_per_atom": 0.28, "unenhanced_sommerfeld_coefficient_mJ_per_K2_per_mol_of_atoms": 0.67, "density_g_per_cm3": 14.57, "volume_Å3_per_atom": 19.62, "magnetic_order": "none", "formation_energy_with_spin_orbit_eV_per_atom": -1.135, "band_gap_with_spin_orbit_eV": 0.0, "states_at_fermi_level_with_spin_orbit_per_eV_per_atom": 0.31, "dimensions_of_bonding": 3, "is_polar": true, "nearest_neighbours_Å": {"Pt–Pt": 2.72, "La–Pt": 3.19, "Y–Pt": 3.2}, "neighbours": {"La1": "12 Pt (3 at 3.19, 6 at 3.21 and 3 at 3.22 Å), 3 Y at 3.37 Å and 1 La at 3.39 Å", "La2": "12 Pt (3 at 3.22 and 9 at 3.25 Å) and 4 La (3 at 3.37 and 1 at 3.39 Å)", "La3": "12 Pt (3 at 3.23, 6 at 3.24 and 3 at 3.27 Å), 1 Y at 3.35 Å and 3 La at 3.37 Å", "Y": "12 Pt (9 at 3.20 and 3 at 3.23 Å) and 4 La (1 at 3.35 and 3 at 3.37 Å)", "Pt1": "6 Pt (3 at 2.72 and 3 at 2.74 Å), 3 La at 3.22 Å and 3 Y at 3.23 Å [icosahedron]", "Pt2": "6 Pt (3 at 2.77 and 3 at 2.78 Å) and 6 La (3 at 3.22 and 3 at 3.23 Å) [icosahedron]", "Pt3": "6 Pt at 2.72 to 2.78 Å, 4 La (1 at 3.19, 2 at 3.24 and 1 at 3.25 Å) and 2 Y at 3.20 Å [icosahedron]", "Pt4": "6 Pt (2 at 2.73, 1 at 2.74 and 3 at 2.77 Å), 1 Y at 3.20 Å and 5 La (2 at 3.21, 2 at 3.25 and 1 at 3.27 Å) [icosahedron]"}, "lowest_mixture_of_other_formulas": [{"formula": "La7Pt16", "space_group": "I-42m", "share_of_atoms": 0.767, "formation_energy_eV_per_atom": -1.148, "structure_is_by_analogy": true}, {"formula": "Y3Pt4", "space_group": "R-3", "share_of_atoms": 0.194, "formation_energy_eV_per_atom": -1.296, "structure_is_by_analogy": true}, {"formula": "La3Pt4", "space_group": "R-3", "share_of_atoms": 0.039, "formation_energy_eV_per_atom": -1.23, "structure_is_from": "the Materials Project"}], "energy_above_that_mixture_meV_per_atom": 24}, "structure": {"cell": {"a": 5.5, "c": 26.961}, "sites": [["La", "3a", 0, 0, 0], ["La", "3a", 0, 0, 0.1257], ["La", "3a", 0, 0, 0.5006], ["Y", "3a", 0, 0, 0.6249], ["Pt", "3a", 0, 0, 0.3125], ["Pt", "3a", 0, 0, 0.8128], ["Pt", "9b", 0.1663, 0.8337, 0.8974], ["Pt", "9b", 0.1677, 0.8323, 0.3949]], "relaxed_in": "r²SCAN", "before_relaxation": {"source": "a calculated one from the Alexandria database", "space_group": "R3m", "cell": {"a": 5.528, "c": 27.104}, "sites": [["La", "3a", 0, 0, 0], ["La", "3a", 0, 0, 0.1258], ["La", "3a", 0, 0, 0.501], ["Y", "3a", 0, 0, 0.6255], ["Pt", "3a", 0, 0, 0.3128], ["Pt", "3a", 0, 0, 0.813], ["Pt", "9b", 0.1663, 0.8337, 0.8974], ["Pt", "9b", 0.1675, 0.8325, 0.3953]]}}, "notes_on_the_results": {"notes": ["The relaxed crystal is itself among the listed phases, one from Alexandria.", "No lower state came from starting with parallel or opposed spins."]}, "run_times": {"relaxation_and_ground_state": ["The learned potential PET-MAD, first guess at the structure, which DFT may not use (12 atoms): 16 s on 4 vCPUs (AMD EPYC).", "Our DFT code, r²SCAN single point, 9 runs (12 atoms): from 15 s (32 k-points, spin-polarised) to 50 s (500 k-points) on 4 vCPUs (AMD EPYC), summing to 5.0 min.", "Our DFT code, r²SCAN single point, 2 runs (24 atoms, 98 k-points, spin-polarised, light settings): 22 to 25 s each on 16 vCPUs (AMD EPYC).", "Our DFT code, r²SCAN relaxation (12 atoms, 196 k-points, 5 steps): 10 s on 16 vCPUs (AMD EPYC).", "Our DFT code, r²SCAN single point with band energies (12 atoms, 196 k-points, bands at 98 k-points): 19 s on 16 vCPUs (AMD EPYC).", "Our DFT code, r²SCAN single point with density of states (12 atoms, 108 k-points, 864-point k-mesh for the density of states): 13 s on 16 vCPUs (AMD EPYC).", "Our DFT code, r²SCAN+SOC single point with density of states (12 atoms, 108 k-points, 864-point k-mesh for the density of states): 42 s on 16 vCPUs (AMD EPYC).", "Together these used 56 vCPU-minutes."]}}